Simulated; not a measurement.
{"formula": "CaRhIn", "space_group": "Pnma", "property": "surface energy and work function", "of": {"face": "(1 0 0)", "termination": "Ca, with In at 0.92 Å beneath it as cut"}, "method": {"name": "r²SCAN on a slab", "program": "dft", "known_error": "In our r²SCAN tests, work functions were 0.2 eV too low on average and up to 0.7 (37 faces of 16 crystals), and five elements' mean surface energies within 21% of measurement; compounds' are untested."}, "notes": ["The surface stress is rough: in our test on one face of a metal, it went from 0.8 to 1.9 N/m with the mesh and the thickness.", "The slab is bare and stoichiometric. A learned potential (PET-OMat) chose its cut and starting positions, from which r²SCAN relaxed it. A reconstruction may have been missed, and no other thickness was tried."], "structure": {"cell": {"a": 7.303, "b": 4.339, "c": 8.254}, "sites": [["Ca", "4c", 0.0246, 0.25, 0.1766], ["Rh", "4c", 0.2786, 0.25, 0.8772], ["In", "4c", 0.1507, 0.25, 0.5669]], "relaxed_in": "r²SCAN", "starting_structure": "a calculated one from the Materials Project", "slab": {"atoms": 24, "thickness_A": 14.6, "surface_cell": {"a": 4.34, "b": 8.25, "gamma": 90.0}}}, "values": {"surface_energy_J_per_m2": 1.0, "work_function_eV": 2.76, "tensile_surface_stress_averaged_over_directions_N_per_m": 1.5, "outer_atoms_move_out_from_slab_middle_A": {"Ca": -0.19}}, "ground_state": {"method": "r²SCAN", "program": "dft", "energy_above_hull_meV_per_atom": 0, "magnetic_order": "none"}, "notes_on_the_results": {"notes": ["The cut breaks 16.8 Ca–In (3.29 to 3.39 Å), 11.2 Ca–Rh (3.13 Å), 5.6 Ca–Ca (3.65 Å), 5.6 In–In (3.28 Å) and 5.6 Rh–In (2.76 Å) bonds per nm², for the two new faces together."]}, "run_times": {"this_property": ["The learned potential PET-OMat, first guess at the structure, which DFT may not use (12 atoms): 8 s on 4 vCPUs (Intel Xeon).", "The learned potential PET-OMat, screening and relaxations of candidate slabs, 3 runs (at most 112 atoms): from 33 s (1 face) to 2.4 min (13 faces) on 16 vCPUs, summing to 3.9 min.", "r²SCAN relaxation in a fixed cell, 3 runs (24 atoms, cell with vacuum, 4 steps): from 32 s (36 k-points) to 71 s (45 k-points) on 16 vCPUs (AMD EPYC), summing to 2.3 min.", "r²SCAN single point, 6 runs: from 18 s (12 atoms, 819 k-points) to 62 s (24 atoms, 104 k-points, cell with vacuum) on 16 vCPUs (AMD EPYC), summing to 3.3 min.", "Together these used 2.5 vCPU-hours.", "These runs were for 3 cuts of its faces together."]}}